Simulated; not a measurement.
{"subject": "Diffusion of Mg along the Σ5 (001) twist boundary of Ir (fcc)", "series": ["Solutes and the host's own atoms diffusing along the Σ5 (001) twist boundary of Ir (fcc), in which the moving element changes", "Diffusion of Mg along grain boundaries of Ir (fcc), in which the boundary changes", "Diffusion of Mg along the Σ5 (001) twist boundary of metals, in which the host changes"], "method": "Plane-wave PAW r²SCAN, at a cutoff of 570 eV, with no spin–orbit coupling, zero-point energy, tunnelling or entropy. The periodic cell has 140 sites and one defect, 8.6 Å from its images. Its size is fixed, as are the atoms at its second boundary, 13.7 Å away. The perfect crystal's cell has 108 sites, and meshes that are about as dense. A learned potential proposed the defect's forms and the hops between them, some of several atoms at once, within about 4.5 Å of the boundary. An optimiser of ours then relaxed on r²SCAN's forces the forms that might be lowest, and the forms and saddles of the lowest routes, aiming at 0.03 eV/Å, on 5 k-points and with a Gaussian smearing of 0.25 eV. Those runs had no spin. It passed by those of the host's hops that the potential, corrected by the case's DFT results, put about 0.3 eV or more under their route's top. Hops in which atoms pass from site to site in a ring round the cell were left out. Each relaxed hop was traced from end to end, in steps that move no atom by more than about 1 Å, so a short one may have no points but its ends and its top. No frequencies were calculated. Each energy is a single point on 28 k-points, with a search for lower electronic states, extrapolated from a smearing of 0.15 eV. There the program solves a few k-points and interpolates to the rest, and the search's trials take a coarser mesh. The other methods are such single points on r²SCAN's deciding structures, on 28 k-points, scaled to their own volume of Ir: PBEsol (330 eV, lengths × 0.9959) and RPBE (330 eV, lengths × 1.011). Lengths, charges and moments are r²SCAN's. A route is a chain of hops that carries Mg on without end, at least partly along the named direction, and its migration barrier is its highest point over that defect's lowest form. A guest and its vacancy or extra atom travel together, within about half the cell's width, so routes on which they part are left out. Each activation energy counts from the lowest state in its own cell, so where the boundary binds the mover it can have a higher one than the crystal and still carry more. An activation energy adds the cost of forming that defect from the lowest state of Mg in the same cell, with the host's atoms taken from or given to the perfect crystal.", "known_errors": "In random cases without a gap, a second search, twice as hard and on another potential, changed the easiest direction's value by 0.03 eV on average (2% of the mean value), and by over 0.1 eV in 4 of 32, and the other direction's by 0.02 eV on average (1% of the mean value), and by over 0.1 eV in 3 of 32. In tests, mostly of metals' grain boundaries, a new search in a cell of about twice the area changed the easiest direction's value by 0.15 eV on average (8% of the mean value), and by over 0.1 eV in 7 of 12, and the other direction's by 0.13 eV on average (6% of the mean value), and by over 0.1 eV in 3 of 11. One ordered boundary or interface at 0 K isn't a real one, which is more disordered and has many routes.", "lab_check": "This sort missed its lab check, of activation energies in metals. Differences between guests in one metal were off by 0.41 eV, or 148% of their measured size. Differences between metals' self-diffusion were off by 0.50 eV, or 54% of their measured size. Most guests' measurements are of the triple product, which includes segregation, and were compared with the route's top over the guest in the perfect crystal. The median of three of our higher-energy boundaries stood for a polycrystal. Each was taken in its easiest direction, though a real polycrystal needs the harder ones too.", "clean_boundary": {"method": "r²SCAN", "crystal": "fcc", "sigma": 5, "disorientation_deg": 36.87, "energy_J_m2": 1.34, "excess_volume_A": 0.26, "work_of_separation_J_m2": 4.97, "roomiest_hole_radius_A": 2.02, "roomiest_hole_radius_in_the_bulk_A": 1.92, "repeat_in_coincidence_cells": 1, "found_by": "A search of 1,067 trials on interatomic potentials, ranked by the learned PET-MAD, varied the grains' slide, the boundary's number of atoms and its repeat, at the crystal's composition. r²SCAN relaxed the lowest candidates, and this is the lowest of those that ended soundly, or the simplest that ties with it."}, "in_the_perfect_crystal": [{"defect": "Mg on a site", "searched": {"PET-MAD": {"starts": 5, "forms": 1}, "r²SCAN": {"forms": 1}}, "forms": [{"form": "A", "Mg": {"neighbours_A": {"Ir": [2.73, 2.73, 2.73, 2.73, 2.73, 2.73, 2.73, 2.73, 2.73, 2.73, 2.73, 2.73]}, "next_atom_beyond_those_A": 3.82, "Voronoi_volume_A3": 14.4, "from_the_nearest_Ir_site_A": 0.0, "Bader_charge_e": 1.64}, "over_the_lowest_form_eV": {"r²SCAN": 0.0}}], "lowest_form_over_the_lowest_state_of_Mg_here_eV": {"r²SCAN": 0.0, "PBEsol": 0.0, "RPBE": 0.0}}, {"defect": "Mg in place of Ir, with one Ir vacancy", "searched": {"PET-MAD": {"starts": 20, "forms": 5, "paths": 14}, "r²SCAN": {"forms": 4, "paths": 2, "further_tops_looked_at": 1}}, "forms": [{"form": "A", "Mg": {"neighbours_A": {"Ir": [2.72, 2.72, 2.72, 2.72, 2.73, 2.73, 2.75, 2.75, 2.75, 2.75, 2.75, 2.79]}, "next_atom_beyond_those_A": 3.79, "Voronoi_volume_A3": 14.5, "from_the_nearest_Ir_site_A": 0.04, "Bader_charge_e": 1.65}, "emptiest_Ir_site_before_it_was_emptied": {"neighbours_A": {"Ir": [2.72, 2.72, 2.72, 2.72, 2.72, 2.72, 2.72, 2.72, 2.72, 2.72, 2.72, 2.72]}, "next_atom_beyond_those_A": 3.84, "Voronoi_volume_A3": 14.2}, "nearest_atom_to_that_site_now_A": 2.64, "Mg_to_that_A": 5.39, "over_the_lowest_form_eV": {"r²SCAN": 0.0}}, {"form": "B", "Mg": {"neighbours_A": {"Ir": [2.73, 2.73, 2.73, 2.73, 2.73, 2.73, 2.73, 2.73, 2.73, 2.73, 2.73, 2.73]}, "next_atom_beyond_those_A": 3.82, "Voronoi_volume_A3": 14.4, "from_the_nearest_Ir_site_A": 0.01, "Bader_charge_e": 1.64}, "emptiest_Ir_site_before_it_was_emptied": {"neighbours_A": {"Ir": [2.72, 2.72, 2.72, 2.72, 2.72, 2.72, 2.72, 2.72, 2.72, 2.72, 2.72, 2.72]}, "next_atom_beyond_those_A": 3.84, "Voronoi_volume_A3": 14.2}, "nearest_atom_to_that_site_now_A": 2.67, "Mg_to_that_A": 7.19, "over_the_lowest_form_eV": {"r²SCAN": 0.03}}, {"form": "C", "Mg": {"neighbours_A": {"Ir": [2.72, 2.72, 2.73, 2.73, 2.73, 2.73, 2.73, 2.73, 2.73, 2.73, 2.75, 2.75]}, "next_atom_beyond_those_A": 3.82, "Voronoi_volume_A3": 14.4, "from_the_nearest_Ir_site_A": 0.01, "Bader_charge_e": 1.64}, "emptiest_Ir_site_before_it_was_emptied": {"neighbours_A": {"Ir": [2.72, 2.72, 2.72, 2.72, 2.72, 2.72, 2.72, 2.72, 2.72, 2.72, 2.72, 2.72]}, "next_atom_beyond_those_A": 3.84, "Voronoi_volume_A3": 14.2}, "nearest_atom_to_that_site_now_A": 2.67, "Mg_to_that_A": 4.7, "over_the_lowest_form_eV": {"r²SCAN": 0.13}}, {"form": "D", "Mg": {"neighbours_A": {"Ir": [2.68, 2.68, 2.68, 2.68, 2.72, 2.72, 2.8, 2.8, 2.8, 2.8, 2.87]}, "next_atom_beyond_those_A": 3.67, "Voronoi_volume_A3": 16.0, "from_the_nearest_Ir_site_A": 0.16, "Bader_charge_e": 1.64}, "emptiest_Ir_site_before_it_was_emptied": {"neighbours_A": {"Ir": [2.72, 2.72, 2.72, 2.72, 2.72, 2.72, 2.72, 2.72, 2.72, 2.72, 2.72, 2.72]}, "next_atom_beyond_those_A": 3.84, "Voronoi_volume_A3": 14.2}, "nearest_atom_to_that_site_now_A": 2.56, "Mg_to_that_A": 2.56, "over_the_lowest_form_eV": {"r²SCAN": 0.13}}], "lowest_form_over_the_lowest_state_of_Mg_here_eV": {"r²SCAN": 1.59, "PBEsol": 1.84, "RPBE": 1.51}, "main_hops": [{"hop": 1, "between_forms": ["D", "D"], "atoms_that_move_A": [["Mg", 2.4]], "Mg_at_the_top": {"neighbours_A": {"Ir": [2.48, 2.48, 2.48, 2.48]}, "next_atom_beyond_those_A": 2.98, "Voronoi_volume_A3": 17.9, "Bader_charge_e": 1.63}, "top_over_its_two_ends_eV": {"r²SCAN": [0.8, 0.8]}, "top_over_the_lowest_form_eV": {"r²SCAN": 0.93}}, {"hop": 2, "between_forms": ["D", "C"], "atoms_that_move_A": [["Ir", 2.63]], "Ir_at_the_top": {"neighbours_A": {"Ir": [2.47, 2.48, 2.49, 2.51, 2.85, 2.92, 2.94, 2.97]}, "next_atom_beyond_those_A": 3.45, "Voronoi_volume_A3": 17.7, "Bader_charge_e": 0.06}, "top_over_its_two_ends_eV": {"r²SCAN": [2.53, 2.53]}, "top_over_the_lowest_form_eV": {"r²SCAN": 2.66}}], "lowest_route_in_any_direction": {"hops_in_a_repeat": 7, "repeat_A": 2.72, "highest_hop": 2, "migration_barrier_eV": {"r²SCAN": 2.66, "PBEsol": 2.75, "RPBE": 2.46}}}, {"defect": "Mg as an interstitial, or on a site beside an interstitial Ir atom", "not_calculated": "The learned potential put this defect's forms, and any routes that it found, over 1 eV above another's."}], "at_the_boundary": [{"defect": "Mg on a site", "searched": {"PET-MAD": {"starts": 36, "forms": 20}, "r²SCAN": {"forms": 2}}, "forms": [{"form": "A", "Mg": {"height_A": 0.88, "neighbours_A": {"Ir": [2.78, 2.78, 2.78, 2.79, 2.81, 2.81, 2.82, 2.82, 2.85, 2.85, 2.85, 2.85]}, "next_atom_beyond_those_A": 3.82, "Voronoi_volume_A3": 16.2, "from_the_nearest_Ir_site_A": 0.02, "Bader_charge_e": 1.65}, "over_the_lowest_form_eV": {"r²SCAN": 0.0}}, {"form": "B", "Mg": {"height_A": 0.89, "neighbours_A": {"Ir": [2.78, 2.78, 2.78, 2.78, 2.81, 2.81, 2.82, 2.82, 2.85, 2.85, 2.85, 2.85]}, "next_atom_beyond_those_A": 3.82, "Voronoi_volume_A3": 16.2, "from_the_nearest_Ir_site_A": 0.01, "Bader_charge_e": 1.65}, "over_the_lowest_form_eV": {"r²SCAN": 0.03}}], "lowest_form_over_the_lowest_state_of_Mg_here_eV": {"r²SCAN": 0.0, "PBEsol": 0.0, "RPBE": 0.0}}, {"defect": "Mg in place of Ir, with one Ir vacancy", "searched": {"PET-MAD": {"starts": 292, "forms": 373, "paths": 1081}, "r²SCAN": {"forms": 27, "paths": 17, "further_tops_looked_at": 27}}, "forms": [{"form": "A", "Mg": {"height_A": 0.34, "neighbours_A": {"Ir": [2.67, 2.67, 2.76, 2.93, 2.95, 3.04, 3.08, 3.19, 3.28, 3.29]}, "next_atom_beyond_those_A": 3.4, "Voronoi_volume_A3": 20.0, "from_the_nearest_Ir_site_A": 0.89, "Bader_charge_e": 1.64}, "emptiest_Ir_site_before_it_was_emptied": {"height_A": 1.17, "neighbours_A": {"Ir": [2.5, 2.66, 2.66, 2.67, 2.67, 2.69, 2.69, 2.73, 2.75, 2.79]}, "next_atom_beyond_those_A": 3.48, "Voronoi_volume_A3": 15.0}, "nearest_atom_to_that_site_now_A": 1.62, "Mg_to_that_A": 1.62, "over_the_lowest_form_eV": {"r²SCAN": 0.0}}, {"form": "B", "Mg": {"height_A": 0.16, "neighbours_A": {"Ir": [2.66, 2.66, 2.79, 2.88, 3.0, 3.15, 3.17, 3.2]}, "next_atom_beyond_those_A": 3.32, "Voronoi_volume_A3": 20.2, "from_the_nearest_Ir_site_A": 1.08, "Bader_charge_e": 1.64}, "emptiest_Ir_site_before_it_was_emptied": {"height_A": 1.17, "neighbours_A": {"Ir": [2.5, 2.66, 2.66, 2.67, 2.67, 2.69, 2.69, 2.74, 2.75, 2.79]}, "next_atom_beyond_those_A": 3.49, "Voronoi_volume_A3": 15.0}, "nearest_atom_to_that_site_now_A": 1.43, "Mg_to_that_A": 1.43, "over_the_lowest_form_eV": {"r²SCAN": 0.03}}, {"form": "C", "Mg": {"height_A": 0.85, "neighbours_A": {"Ir": [2.55, 2.56, 2.68, 2.71, 2.8, 2.81, 2.91, 2.99, 3.03]}, "next_atom_beyond_those_A": 3.28, "Voronoi_volume_A3": 17.9, "from_the_nearest_Ir_site_A": 1.09, "Bader_charge_e": 1.63}, "emptiest_Ir_site_before_it_was_emptied": {"height_A": 1.17, "neighbours_A": {"Ir": [2.5, 2.66, 2.66, 2.67, 2.67, 2.69, 2.69, 2.74, 2.75, 2.79]}, "next_atom_beyond_those_A": 3.49, "Voronoi_volume_A3": 15.0}, "nearest_atom_to_that_site_now_A": 1.72, "Mg_to_that_A": 1.72, "over_the_lowest_form_eV": {"r²SCAN": 0.46}}, {"form": "D", "Mg": {"height_A": 0.84, "neighbours_A": {"Ir": [2.55, 2.57, 2.67, 2.71, 2.8, 2.81, 2.92, 2.99, 3.03]}, "next_atom_beyond_those_A": 3.28, "Voronoi_volume_A3": 17.9, "from_the_nearest_Ir_site_A": 1.09, "Bader_charge_e": 1.63}, "emptiest_Ir_site_before_it_was_emptied": {"height_A": 1.17, "neighbours_A": {"Ir": [2.5, 2.66, 2.66, 2.67, 2.67, 2.69, 2.69, 2.73, 2.76, 2.79]}, "next_atom_beyond_those_A": 3.48, "Voronoi_volume_A3": 15.0}, "nearest_atom_to_that_site_now_A": 1.72, "Mg_to_that_A": 1.72, "over_the_lowest_form_eV": {"r²SCAN": 0.47}}, {"form": "E", "Mg": {"height_A": 1.05, "neighbours_A": {"Ir": [2.48, 2.59, 2.66, 2.69, 2.84, 2.84, 2.89, 2.94, 3.05, 3.09]}, "next_atom_beyond_those_A": 3.45, "Voronoi_volume_A3": 17.5, "from_the_nearest_Ir_site_A": 0.42, "Bader_charge_e": 1.63}, "emptiest_Ir_site_before_it_was_emptied": {"height_A": 1.17, "neighbours_A": {"Ir": [2.5, 2.66, 2.66, 2.67, 2.67, 2.69, 2.69, 2.74, 2.75, 2.78]}, "next_atom_beyond_those_A": 3.48, "Voronoi_volume_A3": 15.0}, "nearest_atom_to_that_site_now_A": 2.36, "Mg_to_that_A": 2.36, "over_the_lowest_form_eV": {"r²SCAN": 0.73}}, {"form": "F", "Mg": {"height_A": 1.04, "neighbours_A": {"Ir": [2.48, 2.58, 2.66, 2.69, 2.84, 2.84, 2.9, 2.95, 3.04, 3.1]}, "next_atom_beyond_those_A": 3.43, "Voronoi_volume_A3": 17.5, "from_the_nearest_Ir_site_A": 0.42, "Bader_charge_e": 1.63}, "emptiest_Ir_site_before_it_was_emptied": {"height_A": 1.17, "neighbours_A": {"Ir": [2.5, 2.66, 2.66, 2.67, 2.67, 2.69, 2.69, 2.73, 2.75, 2.79]}, "next_atom_beyond_those_A": 3.48, "Voronoi_volume_A3": 15.0}, "nearest_atom_to_that_site_now_A": 2.35, "Mg_to_that_A": 2.35, "over_the_lowest_form_eV": {"r²SCAN": 0.75}}, {"form": "G", "Mg": {"height_A": 1.09, "neighbours_A": {"Ir": [2.5, 2.67, 2.69, 2.7, 2.71, 2.72, 2.72, 2.75, 2.77, 2.81]}, "next_atom_beyond_those_A": 3.73, "Voronoi_volume_A3": 15.5, "from_the_nearest_Ir_site_A": 0.1, "Bader_charge_e": 1.62}, "emptiest_Ir_site_before_it_was_emptied": {"height_A": 1.17, "neighbours_A": {"Ir": [2.5, 2.66, 2.66, 2.67, 2.67, 2.69, 2.69, 2.74, 2.75, 2.78]}, "next_atom_beyond_those_A": 3.48, "Voronoi_volume_A3": 15.0}, "nearest_atom_to_that_site_now_A": 2.38, "Mg_to_that_A": 3.41, "over_the_lowest_form_eV": {"r²SCAN": 1.05}}, {"form": "H", "Mg": {"height_A": 1.1, "neighbours_A": {"Ir": [2.5, 2.67, 2.69, 2.71, 2.71, 2.72, 2.72, 2.75, 2.77, 2.81]}, "next_atom_beyond_those_A": 3.74, "Voronoi_volume_A3": 15.6, "from_the_nearest_Ir_site_A": 0.1, "Bader_charge_e": 1.62}, "emptiest_Ir_site_before_it_was_emptied": {"height_A": 1.17, "neighbours_A": {"Ir": [2.5, 2.66, 2.66, 2.67, 2.67, 2.69, 2.69, 2.73, 2.75, 2.79]}, "next_atom_beyond_those_A": 3.48, "Voronoi_volume_A3": 15.0}, "nearest_atom_to_that_site_now_A": 2.38, "Mg_to_that_A": 3.4, "over_the_lowest_form_eV": {"r²SCAN": 1.08}}, {"form": "I", "Mg": {"height_A": 1.13, "neighbours_A": {"Ir": [2.54, 2.66, 2.68, 2.68, 2.7, 2.71, 2.75, 2.77, 2.78, 2.78, 2.78]}, "next_atom_beyond_those_A": 3.76, "Voronoi_volume_A3": 14.7, "from_the_nearest_Ir_site_A": 0.05, "Bader_charge_e": 1.63}, "emptiest_Ir_site_before_it_was_emptied": {"height_A": 1.17, "neighbours_A": {"Ir": [2.5, 2.66, 2.66, 2.67, 2.67, 2.69, 2.69, 2.73, 2.76, 2.79]}, "next_atom_beyond_those_A": 3.48, "Voronoi_volume_A3": 15.0}, "nearest_atom_to_that_site_now_A": 1.68, "Mg_to_that_A": 3.83, "host_atoms_well_off_their_sites": 1, "over_the_lowest_form_eV": {"r²SCAN": 1.14}}, {"form": "J", "Mg": {"height_A": 1.13, "neighbours_A": {"Ir": [2.54, 2.67, 2.67, 2.67, 2.7, 2.71, 2.75, 2.77, 2.77, 2.78, 2.78]}, "next_atom_beyond_those_A": 3.76, "Voronoi_volume_A3": 14.7, "from_the_nearest_Ir_site_A": 0.05, "Bader_charge_e": 1.63}, "emptiest_Ir_site_before_it_was_emptied": {"height_A": 1.17, "neighbours_A": {"Ir": [2.5, 2.66, 2.66, 2.67, 2.67, 2.69, 2.69, 2.74, 2.75, 2.79]}, "next_atom_beyond_those_A": 3.49, "Voronoi_volume_A3": 15.0}, "nearest_atom_to_that_site_now_A": 1.67, "Mg_to_that_A": 3.82, "host_atoms_well_off_their_sites": 1, "over_the_lowest_form_eV": {"r²SCAN": 1.15}}], "lowest_form_over_the_lowest_state_of_Mg_here_eV": {"r²SCAN": 1.01, "PBEsol": 1.06, "RPBE": 0.89}, "main_hops": [{"hop": 1, "between_forms": ["I", "C"], "atoms_that_move_A": [["Ir", 2.15], ["Ir", 1.18], ["Mg", 1.05]], "Mg_at_the_top": {"height_A": 1.04, "neighbours_A": {"Ir": [2.54, 2.63, 2.67, 2.74, 2.76, 2.76, 2.87, 2.87, 2.91, 3.03, 3.13]}, "next_atom_beyond_those_A": 3.54, "Voronoi_volume_A3": 16.2, "Bader_charge_e": 1.63}, "top_over_its_two_ends_eV": {"r²SCAN": [0.24, 0.92]}, "top_over_the_lowest_form_eV": {"r²SCAN": 1.38}}, {"hop": 2, "between_forms": ["D", "J"], "atoms_that_move_A": [["Ir", 2.15], ["Ir", 1.19], ["Mg", 1.04]], "Mg_at_the_top": {"height_A": 1.04, "neighbours_A": {"Ir": [2.54, 2.63, 2.67, 2.74, 2.76, 2.76, 2.86, 2.87, 2.89, 3.02, 3.16]}, "next_atom_beyond_those_A": 3.55, "Voronoi_volume_A3": 16.1, "Bader_charge_e": 1.63}, "top": "A saddle that converged only to 0.11 eV/Å.", "top_over_its_two_ends_eV": {"r²SCAN": [0.92, 0.24]}, "top_over_the_lowest_form_eV": {"r²SCAN": 1.39}}, {"hop": 3, "between_forms": ["G", "one that isn't listed"], "atoms_that_move_A": [["Ir", 1.61]], "Ir_at_the_top": {"height_A": 0.95, "neighbours_A": {"Ir": [2.48, 2.52, 2.56, 2.6, 2.69, 2.86]}, "next_atom_beyond_those_A": 3.15, "Voronoi_volume_A3": 17.5, "Bader_charge_e": -0.01}, "top_over_the_lowest_form_eV": {"r²SCAN": 1.83}}, {"hop": 4, "between_forms": ["J", "one that isn't listed"], "atoms_that_move_A": [["Ir", 1.61]], "Ir_at_the_top": {"height_A": 0.95, "neighbours_A": {"Ir": [2.48, 2.52, 2.57, 2.6, 2.69, 2.85]}, "next_atom_beyond_those_A": 3.14, "Voronoi_volume_A3": 17.5, "Bader_charge_e": -0.02}, "top_over_the_lowest_form_eV": {"r²SCAN": 1.84}}, {"hop": 5, "between_forms": ["H", "I"], "atoms_that_move_A": [["Ir", 1.62]], "Ir_at_the_top": {"height_A": 0.95, "neighbours_A": {"Ir": [2.48, 2.52, 2.57, 2.6, 2.7, 2.85]}, "next_atom_beyond_those_A": 3.15, "Voronoi_volume_A3": 17.5, "Bader_charge_e": -0.01}, "top_over_its_two_ends_eV": {"r²SCAN": [0.77, 0.71]}, "top_over_the_lowest_form_eV": {"r²SCAN": 1.85}}, {"hop": 6, "between_forms": ["one that isn't listed", "one that isn't listed"], "atoms_that_move_A": [["Ir", 2.26], ["Ir", 1.21]], "Ir_at_the_top": {"height_A": 0.01, "neighbours_A": {"Ir": [2.56, 2.63, 2.73, 2.98, 3.02, 3.02, 3.21], "Mg": [2.75]}, "next_atom_beyond_those_A": 3.33, "Voronoi_volume_A3": 19.1, "Bader_charge_e": -0.13}, "top_over_the_lowest_form_eV": {"r²SCAN": 1.88}}, {"hop": 7, "between_forms": ["G", "F"], "atoms_that_move_A": [["Ir", 2.3]], "Ir_at_the_top": {"height_A": 0.01, "neighbours_A": {"Ir": [2.56, 2.62, 2.72, 2.98, 3.03, 3.05, 3.22], "Mg": [2.75]}, "next_atom_beyond_those_A": 3.33, "Voronoi_volume_A3": 19.1, "Bader_charge_e": -0.13}, "top_over_its_two_ends_eV": {"r²SCAN": [0.83, 1.13]}, "top_over_the_lowest_form_eV": {"r²SCAN": 1.88}}, {"hop": 8, "between_forms": ["H", "E"], "atoms_that_move_A": [["Ir", 2.31]], "Ir_at_the_top": {"height_A": 0.01, "neighbours_A": {"Ir": [2.56, 2.63, 2.73, 2.99, 3.02, 3.03, 3.21], "Mg": [2.75]}, "next_atom_beyond_those_A": 3.33, "Voronoi_volume_A3": 19.1, "Bader_charge_e": -0.13}, "top_over_its_two_ends_eV": {"r²SCAN": [0.8, 1.15]}, "top_over_the_lowest_form_eV": {"r²SCAN": 1.88}}, {"hop": 9, "between_forms": ["one that isn't listed", "one that isn't listed"], "atoms_that_move_A": [["Ir", 2.3]], "Ir_at_the_top": {"height_A": 0.0, "neighbours_A": {"Ir": [2.56, 2.62, 2.73, 2.98, 3.02, 3.04, 3.21], "Mg": [2.75]}, "next_atom_beyond_those_A": 3.34, "Voronoi_volume_A3": 19.1, "Bader_charge_e": -0.13}, "top_over_the_lowest_form_eV": {"r²SCAN": 1.9}}], "lowest_route_along_[310]": {"hops_in_a_repeat": 15, "repeat_A": {"[310]": 6.08, "[-130]": 0.0}, "highest_hop": 8, "migration_barrier_eV": {"r²SCAN": 1.88, "PBEsol": 1.93, "RPBE": 1.8}}, "lowest_route_along_[-130]": {"hops_in_a_repeat": 17, "repeat_A": {"[310]": 0.0, "[-130]": 6.08}, "highest_hop": 9, "migration_barrier_eV": {"r²SCAN": 1.9, "PBEsol": 1.94, "RPBE": 1.82}}}, {"defect": "Mg as an interstitial, or on a site beside an interstitial Ir atom", "searched": {"PET-MAD": {"starts": 259, "forms": 180, "paths": 1734}, "r²SCAN": {"forms": 45, "paths": 29, "further_tops_looked_at": 15}}, "forms": [{"form": "A", "Mg": {"height_A": 0.95, "neighbours_A": {"Ir": [2.8, 2.8, 2.8, 2.8, 2.86, 2.86, 2.86, 2.86, 2.86, 2.87, 2.87, 2.87]}, "next_atom_beyond_those_A": 3.74, "Voronoi_volume_A3": 16.9, "from_the_nearest_Ir_site_A": 0.09, "Bader_charge_e": 1.65}, "Ir_atom_farthest_off_a_site": {"height_A": 0.65, "neighbours_A": {"Ir": [2.56, 2.61, 2.62, 2.67, 2.68, 2.69, 2.7, 2.71, 2.74, 2.82], "Mg": [2.8]}, "next_atom_beyond_those_A": 3.67, "Voronoi_volume_A3": 14.4, "from_the_nearest_Ir_site_A": 1.27}, "Mg_to_that_A": 2.8, "host_atoms_well_off_their_sites": 6, "over_the_lowest_form_eV": {"r²SCAN": 0.0}}, {"form": "B", "Mg": {"height_A": 2.79, "neighbours_A": {"Ir": [2.78, 2.78, 2.8, 2.8, 2.85, 2.85, 2.85, 2.85, 2.87, 2.87, 2.88, 2.88]}, "next_atom_beyond_those_A": 3.8, "Voronoi_volume_A3": 16.5, "from_the_nearest_Ir_site_A": 0.24, "Bader_charge_e": 1.65}, "Ir_atom_farthest_off_a_site": {"height_A": 0.64, "neighbours_A": {"Ir": [2.58, 2.59, 2.62, 2.64, 2.67, 2.69, 2.7, 2.71, 2.76, 2.77], "Mg": [2.85]}, "next_atom_beyond_those_A": 3.67, "Voronoi_volume_A3": 14.5, "from_the_nearest_Ir_site_A": 1.3}, "Mg_to_that_A": 2.85, "host_atoms_well_off_their_sites": 6, "over_the_lowest_form_eV": {"r²SCAN": 0.02}}, {"form": "C", "Mg": {"height_A": 0.96, "neighbours_A": {"Ir": [2.79, 2.79, 2.79, 2.8, 2.86, 2.86, 2.86, 2.86, 2.86, 2.87, 2.87, 2.87]}, "next_atom_beyond_those_A": 3.74, "Voronoi_volume_A3": 16.9, "from_the_nearest_Ir_site_A": 0.08, "Bader_charge_e": 1.65}, "Ir_atom_farthest_off_a_site": {"height_A": 0.66, "neighbours_A": {"Ir": [2.56, 2.61, 2.62, 2.66, 2.68, 2.69, 2.7, 2.72, 2.75, 2.83], "Mg": [2.79]}, "next_atom_beyond_those_A": 3.67, "Voronoi_volume_A3": 14.5, "from_the_nearest_Ir_site_A": 1.28}, "Mg_to_that_A": 2.79, "host_atoms_well_off_their_sites": 6, "over_the_lowest_form_eV": {"r²SCAN": 0.04}}, {"form": "D", "Mg": {"height_A": 0.8, "neighbours_A": {"Ir": [2.52, 2.56, 2.62, 2.62, 2.63, 2.75, 2.75, 2.8, 2.85, 3.04]}, "next_atom_beyond_those_A": 3.27, "Voronoi_volume_A3": 15.2, "from_the_nearest_Ir_site_A": 0.99, "Bader_charge_e": 1.63}, "Ir_atom_farthest_off_a_site": {"height_A": 0.68, "neighbours_A": {"Ir": [2.54, 2.58, 2.59, 2.62, 2.67, 2.67, 2.7, 2.77, 2.79, 2.86], "Mg": [2.85]}, "next_atom_beyond_those_A": 3.71, "Voronoi_volume_A3": 14.5, "from_the_nearest_Ir_site_A": 1.34}, "Mg_to_that_A": 2.85, "host_atoms_well_off_their_sites": 5, "over_the_lowest_form_eV": {"r²SCAN": 0.6}}, {"form": "E", "Mg": {"height_A": 0.8, "neighbours_A": {"Ir": [2.52, 2.56, 2.62, 2.63, 2.63, 2.75, 2.75, 2.81, 2.85, 3.04]}, "next_atom_beyond_those_A": 3.26, "Voronoi_volume_A3": 15.2, "from_the_nearest_Ir_site_A": 0.99, "Bader_charge_e": 1.63}, "Ir_atom_farthest_off_a_site": {"height_A": 0.67, "neighbours_A": {"Ir": [2.54, 2.59, 2.59, 2.63, 2.67, 2.67, 2.69, 2.77, 2.79, 2.86], "Mg": [2.85]}, "next_atom_beyond_those_A": 3.71, "Voronoi_volume_A3": 14.5, "from_the_nearest_Ir_site_A": 1.34}, "Mg_to_that_A": 2.85, "host_atoms_well_off_their_sites": 5, "over_the_lowest_form_eV": {"r²SCAN": 0.6}}, {"form": "F", "Mg": {"height_A": 0.74, "neighbours_A": {"Ir": [2.56, 2.58, 2.59, 2.69, 2.69, 2.74, 2.76, 2.77, 2.78, 2.78, 2.86]}, "next_atom_beyond_those_A": 3.55, "Voronoi_volume_A3": 14.7, "from_the_nearest_Ir_site_A": 1.22, "Bader_charge_e": 1.63}, "Ir_atom_farthest_off_a_site": {"height_A": 0.66, "neighbours_A": {"Ir": [2.53, 2.61, 2.62, 2.66, 2.67, 2.68, 2.7, 2.71, 2.71, 2.75, 2.84]}, "next_atom_beyond_those_A": 3.68, "Voronoi_volume_A3": 14.3, "from_the_nearest_Ir_site_A": 1.28}, "Mg_to_that_A": 3.68, "host_atoms_well_off_their_sites": 5, "over_the_lowest_form_eV": {"r²SCAN": 0.69}}, {"form": "G", "Mg": {"height_A": 0.74, "neighbours_A": {"Ir": [2.56, 2.58, 2.59, 2.69, 2.7, 2.75, 2.76, 2.77, 2.78, 2.78, 2.86]}, "next_atom_beyond_those_A": 3.55, "Voronoi_volume_A3": 14.7, "from_the_nearest_Ir_site_A": 1.22, "Bader_charge_e": 1.63}, "Ir_atom_farthest_off_a_site": {"height_A": 0.66, "neighbours_A": {"Ir": [2.53, 2.61, 2.61, 2.66, 2.66, 2.68, 2.7, 2.71, 2.71, 2.75, 2.85]}, "next_atom_beyond_those_A": 3.68, "Voronoi_volume_A3": 14.3, "from_the_nearest_Ir_site_A": 1.28}, "Mg_to_that_A": 3.69, "host_atoms_well_off_their_sites": 5, "over_the_lowest_form_eV": {"r²SCAN": 0.7}}, {"form": "H", "Mg": {"height_A": 1.09, "neighbours_A": {"Ir": [2.37, 2.44, 2.46, 2.48, 2.57, 2.68, 2.89]}, "next_atom_beyond_those_A": 3.1, "Voronoi_volume_A3": 14.6, "from_the_nearest_Ir_site_A": 0.78, "Bader_charge_e": 1.6}, "Ir_atom_farthest_off_a_site": {"height_A": 0.64, "neighbours_A": {"Mg": [2.37], "Ir": [2.48, 2.54, 2.56, 2.57, 2.61, 2.63, 2.64, 2.91, 2.96]}, "next_atom_beyond_those_A": 3.59, "Voronoi_volume_A3": 13.7, "from_the_nearest_Ir_site_A": 1.54}, "Mg_to_that_A": 2.37, "host_atoms_well_off_their_sites": 2, "over_the_lowest_form_eV": {"r²SCAN": 1.18}}, {"form": "I", "Mg": {"height_A": 1.09, "neighbours_A": {"Ir": [2.37, 2.44, 2.46, 2.48, 2.56, 2.69, 2.89]}, "next_atom_beyond_those_A": 3.13, "Voronoi_volume_A3": 14.6, "from_the_nearest_Ir_site_A": 0.78, "Bader_charge_e": 1.6}, "Ir_atom_farthest_off_a_site": {"height_A": 0.63, "neighbours_A": {"Mg": [2.37], "Ir": [2.49, 2.53, 2.56, 2.57, 2.6, 2.63, 2.63, 2.91, 2.97]}, "next_atom_beyond_those_A": 3.6, "Voronoi_volume_A3": 13.7, "from_the_nearest_Ir_site_A": 1.55}, "Mg_to_that_A": 2.37, "host_atoms_well_off_their_sites": 2, "over_the_lowest_form_eV": {"r²SCAN": 1.21}}, {"form": "J", "Mg": {"height_A": 0.76, "neighbours_A": {"Ir": [2.55, 2.61, 2.66, 2.71, 2.73, 2.76, 2.77, 2.79, 2.79, 2.82, 2.89]}, "next_atom_beyond_those_A": 3.45, "Voronoi_volume_A3": 15.2, "from_the_nearest_Ir_site_A": 1.27, "Bader_charge_e": 1.63}, "Ir_atom_farthest_off_a_site": {"height_A": 0.68, "neighbours_A": {"Ir": [2.41, 2.51, 2.55, 2.57, 2.57, 2.62, 2.7, 2.92, 3.1], "Mg": [2.76]}, "next_atom_beyond_those_A": 3.53, "Voronoi_volume_A3": 14.2, "from_the_nearest_Ir_site_A": 1.61}, "Mg_to_that_A": 2.76, "host_atoms_well_off_their_sites": 6, "over_the_lowest_form_eV": {"r²SCAN": 1.39}}, {"form": "K", "Mg": {"height_A": 0.78, "neighbours_A": {"Ir": [2.56, 2.57, 2.59, 2.62, 2.64, 2.64, 2.69, 2.69, 2.76, 2.89]}, "next_atom_beyond_those_A": 3.5, "Voronoi_volume_A3": 14.7, "from_the_nearest_Ir_site_A": 1.36, "Bader_charge_e": 1.62}, "Ir_atom_farthest_off_a_site": {"height_A": 0.58, "neighbours_A": {"Ir": [2.43, 2.49, 2.54, 2.56, 2.58, 2.59, 2.6, 2.69, 2.71]}, "next_atom_beyond_those_A": 3.29, "Voronoi_volume_A3": 13.7, "from_the_nearest_Ir_site_A": 1.51}, "Mg_to_that_A": 4.04, "host_atoms_well_off_their_sites": 5, "over_the_lowest_form_eV": {"r²SCAN": 1.47}}], "lowest_form_over_the_lowest_state_of_Mg_here_eV": {"r²SCAN": 2.45, "PBEsol": 2.51, "RPBE": 2.19}, "main_hops": [{"hop": 1, "between_forms": ["G", "H"], "atoms_that_move_A": [["Ir", 1.69], ["Mg", 1.43], ["Ir", 1.27]], "Mg_at_the_top": {"height_A": 0.77, "neighbours_A": {"Ir": [2.44, 2.44, 2.49, 2.52, 2.57, 2.73, 2.77, 2.81, 2.86]}, "next_atom_beyond_those_A": 3.16, "Voronoi_volume_A3": 14.4, "Bader_charge_e": 1.61}, "top_over_its_two_ends_eV": {"r²SCAN": [0.79, 0.32]}, "top_over_the_lowest_form_eV": {"r²SCAN": 1.49}}, {"hop": 2, "between_forms": ["F", "I"], "atoms_that_move_A": [["Ir", 1.68], ["Mg", 1.41], ["Ir", 1.26]], "Mg_at_the_top": {"height_A": 0.78, "neighbours_A": {"Ir": [2.44, 2.44, 2.48, 2.52, 2.57, 2.72, 2.77, 2.81, 2.86]}, "next_atom_beyond_those_A": 3.17, "Voronoi_volume_A3": 14.4, "Bader_charge_e": 1.61}, "top_over_its_two_ends_eV": {"r²SCAN": [0.82, 0.31]}, "top_over_the_lowest_form_eV": {"r²SCAN": 1.51}}, {"hop": 3, "between_forms": ["one that isn't listed", "one that isn't listed"], "atoms_that_move_A": [["Ir", 1.7], ["Ir", 1.61], ["Ir", 1.21], ["Ir", 0.88]], "Ir_at_the_top": {"height_A": 0.71, "neighbours_A": {"Ir": [2.36, 2.49, 2.52, 2.52, 2.54, 2.6, 2.79]}, "next_atom_beyond_those_A": 3.08, "Voronoi_volume_A3": 14.6, "Bader_charge_e": -0.02}, "top_over_the_lowest_form_eV": {"r²SCAN": 1.65}}, {"hop": 4, "between_forms": ["K", "E"], "atoms_that_move_A": [["Ir", 1.57], ["Ir", 1.2], ["Ir", 0.99]], "Ir_at_the_top": {"height_A": 0.73, "neighbours_A": {"Ir": [2.44, 2.49, 2.49, 2.5, 2.52, 2.57, 2.63]}, "next_atom_beyond_those_A": 3.03, "Voronoi_volume_A3": 14.1, "Bader_charge_e": 0.03}, "top_over_its_two_ends_eV": {"r²SCAN": [0.19, 1.05]}, "top_over_the_lowest_form_eV": {"r²SCAN": 1.65}}, {"hop": 5, "between_forms": ["E", "one that isn't listed"], "atoms_that_move_A": [["Ir", 1.7], ["Ir", 1.61], ["Ir", 1.21], ["Ir", 0.86]], "Ir_at_the_top": {"height_A": 0.7, "neighbours_A": {"Ir": [2.36, 2.49, 2.52, 2.53, 2.53, 2.6, 2.8]}, "next_atom_beyond_those_A": 3.07, "Voronoi_volume_A3": 14.5, "Bader_charge_e": -0.02}, "top_over_the_lowest_form_eV": {"r²SCAN": 1.67}}, {"hop": 6, "between_forms": ["one that isn't listed", "one that isn't listed"], "atoms_that_move_A": [["Ir", 1.55], ["Ir", 1.18], ["Ir", 1.0]], "Ir_at_the_top": {"height_A": 0.72, "neighbours_A": {"Ir": [2.44, 2.49, 2.5, 2.5, 2.52, 2.57, 2.63]}, "next_atom_beyond_those_A": 3.03, "Voronoi_volume_A3": 14.1, "Bader_charge_e": 0.02}, "top_over_the_lowest_form_eV": {"r²SCAN": 1.67}}, {"hop": 7, "between_forms": ["J", "D"], "atoms_that_move_A": [["Ir", 1.63], ["Ir", 1.55], ["Ir", 1.18], ["Ir", 1.15]], "Ir_at_the_top": {"height_A": 0.85, "neighbours_A": {"Ir": [2.41, 2.48, 2.49, 2.51, 2.52, 2.62]}, "next_atom_beyond_those_A": 3.03, "Voronoi_volume_A3": 15.0, "Bader_charge_e": -0.04}, "top_over_its_two_ends_eV": {"r²SCAN": [0.41, 1.2]}, "top_over_the_lowest_form_eV": {"r²SCAN": 1.8}}], "lowest_route_along_[310]": {"hops_in_a_repeat": 17, "repeat_A": {"[310]": 6.08, "[-130]": 6.08}, "highest_hop": 7, "migration_barrier_eV": {"r²SCAN": 1.8, "PBEsol": 1.84, "RPBE": 1.69}}, "lowest_route_along_[-130]": {"hops_in_a_repeat": 25, "repeat_A": {"[310]": 0.0, "[-130]": 12.16}, "highest_hop": 6, "migration_barrier_eV": {"r²SCAN": 1.67, "PBEsol": 1.71, "RPBE": 1.59}}}], "result": {"in the perfect crystal": {"carried_in_r²SCAN_by": "Mg in place of Ir, with one Ir vacancy", "activation_energy_eV": {"r²SCAN": 4.26, "PBEsol": 4.59, "RPBE": 3.97}}, "along [310]": {"carried_in_r²SCAN_by": "Mg in place of Ir, with one Ir vacancy", "activation_energy_eV": {"r²SCAN": 2.89, "PBEsol": 2.99, "RPBE": 2.69}}, "along [-130]": {"carried_in_r²SCAN_by": "Mg in place of Ir, with one Ir vacancy", "activation_energy_eV": {"r²SCAN": 2.91, "PBEsol": 3.01, "RPBE": 2.71}}, "segregation_energy_eV_negative_if_bound": {"r²SCAN": -0.5, "PBEsol": -0.55, "RPBE": -0.53}, "easiest_top_over_the_lowest_state_in_the_perfect_crystal_eV": {"r²SCAN": 2.4, "PBEsol": 2.44, "RPBE": 2.16}, "easiest_direction_less_the_perfect_crystal_eV": {"r²SCAN": -1.36, "PBEsol": -1.6, "RPBE": -1.28}, "agreement": "The methods agree on the sign. In r²SCAN, PBEsol and RPBE the activation energy is lower along the boundary. They span 0.32 eV, or 20% of the largest.", "with_the_segregation_energy_counted": {"about": "That difference plus the segregation energy is the change in the activation energy of the flux of Mg, while it's dilute and in equilibrium with the perfect crystal. A strongly bound one soon fills its sites, and then gains less.", "easiest_direction_less_the_perfect_crystal_eV": {"r²SCAN": -1.86, "PBEsol": -2.15, "RPBE": -1.8}, "agreement": "The methods agree on the sign. In r²SCAN, PBEsol and RPBE that flux has a lower activation energy along the boundary. They span 0.35 eV, or 16% of the largest."}, "log10_rates": {"about": "The common logarithm of (kT/h) exp(−E/kT), per second, with that activation energy as E. The prefactor is assumed, and entropies and correlation are left out, so it may be off by a few powers of ten.", "at_100_C": {"easiest direction": {"r²SCAN": -26.1, "PBEsol": -27.5, "RPBE": -23.4, "spread": 4.1}, "perfect crystal": {"r²SCAN": -44.6, "PBEsol": -49.1, "RPBE": -40.7, "spread": 8.4}}, "at_400_C": {"easiest direction": {"r²SCAN": -8.5, "PBEsol": -9.2, "RPBE": -7.0, "spread": 2.2}, "perfect crystal": {"r²SCAN": -18.7, "PBEsol": -21.2, "RPBE": -16.6, "spread": 4.6}}}}, "structures": {"of": "Mg in place of Ir, with one Ir vacancy, at the boundary, relaxed in r²SCAN", "cell_A": [[6.0794, 6.0794, 0.0], [-6.0794, 6.0794, 0.0], [-1.2228, -2.4329, 27.4378]], "boundary_at_z_A": 13.72, "symbols": "Ir Ir Ir Ir Ir Ir Ir Ir Ir Ir Ir Ir Ir Ir Ir Ir Ir Ir Ir Ir Ir Ir Ir Ir Ir Ir Ir Ir Ir Ir Ir Ir Ir Ir Ir Ir Ir Ir Ir Ir Ir Ir Ir Ir Ir Ir Ir Ir Ir Ir Ir Ir Ir Ir Ir Ir Ir Ir Ir Ir Ir Ir Ir Ir Ir Ir Ir Ir Ir Ir Ir Ir Ir Ir Ir Ir Ir Ir Ir Ir Ir Ir Ir Ir Ir Ir Ir Ir Ir Ir Ir Ir Ir Ir Ir Ir Ir Ir Ir Ir Ir Ir Ir Ir Ir Ir Ir Ir Ir Ir Ir Ir Ir Ir Ir Ir Ir Ir Ir Ir Ir Ir Ir Ir Ir Ir Ir Ir Ir Ir Ir Ir Ir Ir Ir Ir Ir Ir Mg", "lowest_form_A": [[-0.0, 0.0, 0.86], [2.44, 1.23, 1.17], [3.64, 4.85, 1.17], [4.85, 2.44, 1.17], [1.23, 3.64, 1.17], [4.26, -0.62, 26.27], [-0.62, 1.84, 26.27], [0.59, -1.84, 26.27], [3.05, 3.05, 26.27], [1.82, 0.61, 26.57], [-0.0, 6.08, 0.86], [2.44, 7.31, 1.17], [3.64, 10.93, 1.17], [4.85, 8.52, 1.17], [1.23, 9.71, 1.17], [4.26, 5.46, 26.27], [-0.62, 7.92, 26.27], [0.59, 4.24, 26.27], [3.05, 9.13, 26.27], [1.82, 6.69, 26.57], [0.6, 1.8, 3.01], [5.47, 4.26, 3.0], [1.81, 5.47, 3.01], [4.26, 0.6, 3.01], [3.03, 3.04, 3.05], [1.19, 3.64, 4.95], [2.42, 1.2, 4.95], [3.63, 4.86, 4.95], [4.86, 2.43, 4.95], [-0.01, -0.01, 4.95], [5.44, 4.24, 6.87], [0.6, 1.8, 6.88], [3.02, 3.02, 6.88], [1.79, 5.45, 6.88], [4.24, 0.61, 6.87], [-0.02, -0.02, 8.8], [1.18, 3.62, 8.8], [4.85, 2.41, 8.8], [3.62, 4.84, 8.81], [2.41, 1.18, 8.82], [2.99, 2.97, 10.73], [1.81, -0.59, 10.77], [5.44, 4.25, 10.74], [0.62, 1.77, 10.78], [4.22, 0.6, 10.76], [4.8, 2.42, 12.57], [3.57, 4.8, 12.56], [1.22, 3.57, 12.58], [-0.12, -0.04, 12.76], [3.08, 3.16, 14.66], [0.65, 4.29, 14.91], [-0.55, 1.83, 14.85], [4.33, -0.6, 14.86], [4.87, 3.68, 16.7], [1.27, 2.42, 16.66], [3.64, 1.23, 16.68], [2.44, -1.18, 16.68], [0.06, 0.05, 16.72], [3.06, 3.05, 18.63], [4.25, -0.58, 18.64], [0.62, 4.27, 18.65], [-0.58, 1.85, 18.64], [1.86, 0.62, 18.63], [4.88, 3.67, 20.56], [2.44, -1.2, 20.57], [3.67, 1.24, 20.56], [1.23, 2.44, 20.56], [0.02, 0.01, 20.57], [3.04, 3.06, 22.48], [-0.6, 1.83, 22.49], [0.62, -1.82, 22.49], [4.27, -0.59, 22.49], [1.83, 0.62, 22.5], [4.86, 3.65, 24.4], [2.43, -1.2, 24.43], [3.64, 1.22, 24.43], [1.22, 2.43, 24.43], [0.01, 0.01, 24.44], [0.6, 7.89, 3.01], [5.47, 10.34, 3.0], [1.81, 11.55, 3.01], [4.26, 6.68, 3.01], [3.04, 9.11, 3.05], [1.2, 9.72, 4.95], [2.42, 7.27, 4.96], [3.64, 10.94, 4.95], [4.86, 8.5, 4.95], [-0.01, 6.07, 4.95], [5.44, 10.32, 6.87], [0.61, 7.9, 6.88], [3.04, 9.1, 6.89], [1.81, 11.52, 6.88], [4.24, 6.67, 6.89], [-0.03, 6.06, 8.81], [1.18, 9.71, 8.81], [4.85, 8.5, 8.8], [3.62, 10.94, 8.8], [2.4, 7.26, 8.79], [3.02, 9.1, 10.69], [1.77, 5.44, 10.74], [5.45, 10.32, 10.74], [0.57, 7.88, 10.74], [4.24, 6.65, 10.72], [4.82, 8.48, 12.52], [2.42, 7.3, 12.55], [3.62, 10.9, 12.58], [1.21, 9.72, 12.55], [-0.03, 6.07, 12.81], [3.03, 9.15, 14.63], [1.82, 6.7, 14.89], [0.6, 10.39, 14.87], [-0.61, 7.9, 14.88], [4.32, 5.55, 14.87], [4.88, 9.75, 16.71], [1.24, 8.54, 16.7], [3.68, 7.35, 16.7], [2.46, 4.88, 16.72], [0.02, 6.1, 16.76], [3.06, 9.14, 18.63], [4.28, 5.5, 18.64], [0.63, 10.35, 18.64], [-0.59, 7.94, 18.63], [1.86, 6.71, 18.66], [4.88, 9.75, 20.56], [2.46, 4.88, 20.56], [3.66, 7.33, 20.56], [1.21, 8.52, 20.56], [0.02, 6.08, 20.56], [3.03, 9.14, 22.49], [-0.6, 7.9, 22.49], [0.63, 4.26, 22.49], [4.27, 5.5, 22.5], [1.83, 6.7, 22.49], [4.86, 9.73, 24.4], [2.44, 4.88, 24.43], [3.64, 7.3, 24.44], [1.22, 8.51, 24.43], [0.02, 6.08, 24.44], [2.07, 0.77, 14.06]], "top_of_the_easiest_route_A": [[-0.0, 0.0, 0.86], [2.44, 1.23, 1.17], [3.64, 4.85, 1.17], [4.85, 2.44, 1.17], [1.23, 3.64, 1.17], [4.26, -0.62, 26.27], [-0.62, 1.84, 26.27], [0.59, -1.84, 26.27], [3.05, 3.05, 26.27], [1.82, 0.61, 26.57], [-0.0, 6.08, 0.86], [2.44, 7.31, 1.17], [3.64, 10.93, 1.17], [4.85, 8.52, 1.17], [1.23, 9.71, 1.17], [4.26, 5.46, 26.27], [-0.62, 7.92, 26.27], [0.59, 4.24, 26.27], [3.05, 9.13, 26.27], [1.82, 6.69, 26.57], [0.59, 1.8, 3.01], [5.46, 4.26, 3.0], [1.8, 5.46, 3.01], [4.26, 0.6, 3.01], [3.03, 3.03, 3.05], [1.18, 3.62, 4.95], [2.41, 1.18, 4.95], [3.62, 4.86, 4.95], [4.85, 2.42, 4.95], [-0.02, -0.02, 4.95], [5.42, 4.23, 6.87], [0.58, 1.79, 6.88], [3.0, 3.01, 6.88], [1.77, 5.44, 6.88], [4.22, 0.59, 6.88], [-0.05, -0.05, 8.79], [1.16, 3.6, 8.8], [4.82, 2.4, 8.8], [3.59, 4.82, 8.82], [2.38, 1.16, 8.82], [2.96, 2.95, 10.72], [1.74, -0.63, 10.73], [5.4, 4.2, 10.75], [0.56, 1.75, 10.74], [4.2, 0.56, 10.73], [4.72, 2.33, 12.57], [3.57, 4.77, 12.58], [1.2, 3.46, 12.61], [-0.09, -0.02, 12.75], [3.08, 3.06, 14.68], [2.13, 0.81, 13.71], [0.68, 4.32, 14.92], [-0.44, 1.84, 14.84], [4.93, 3.7, 16.69], [1.29, 2.46, 16.7], [3.68, 1.28, 16.71], [2.48, -1.17, 16.75], [0.08, 0.09, 16.73], [3.08, 3.09, 18.65], [4.29, -0.57, 18.63], [0.64, 4.28, 18.64], [-0.56, 1.86, 18.66], [1.88, 0.64, 18.63], [4.91, 3.69, 20.56], [2.47, -1.19, 20.57], [3.69, 1.25, 20.56], [1.25, 2.46, 20.57], [0.03, 0.04, 20.57], [3.05, 3.06, 22.48], [-0.59, 1.84, 22.49], [0.64, -1.81, 22.49], [4.28, -0.58, 22.49], [1.85, 0.63, 22.5], [4.87, 3.66, 24.4], [2.44, -1.2, 24.43], [3.65, 1.23, 24.43], [1.23, 2.43, 24.44], [0.02, 0.01, 24.44], [0.6, 7.88, 3.0], [5.46, 10.34, 3.0], [1.8, 11.54, 3.01], [4.25, 6.68, 3.01], [3.03, 9.11, 3.05], [1.18, 9.7, 4.95], [2.41, 7.26, 4.95], [3.62, 10.93, 4.95], [4.85, 8.49, 4.95], [-0.03, 6.06, 4.95], [5.42, 10.3, 6.87], [0.59, 7.89, 6.88], [3.02, 9.08, 6.89], [1.79, 11.5, 6.88], [4.21, 6.65, 6.88], [-0.05, 6.03, 8.81], [1.15, 9.7, 8.81], [4.83, 8.48, 8.8], [3.6, 10.92, 8.8], [2.38, 7.24, 8.8], [2.98, 9.08, 10.69], [1.75, 5.4, 10.76], [5.42, 10.31, 10.76], [0.54, 7.85, 10.74], [4.22, 6.63, 10.73], [4.77, 8.51, 12.54], [2.4, 7.27, 12.54], [3.52, 10.92, 12.55], [1.16, 9.66, 12.57], [-0.05, 6.0, 12.8], [3.07, 9.14, 14.64], [1.83, 6.69, 14.88], [0.74, 10.53, 14.87], [-0.52, 7.99, 14.88], [4.34, 5.52, 14.87], [4.9, 9.75, 16.68], [1.29, 8.57, 16.69], [3.71, 7.36, 16.67], [2.5, 4.89, 16.71], [0.05, 6.12, 16.75], [3.09, 9.16, 18.63], [4.3, 5.52, 18.63], [0.64, 10.36, 18.64], [-0.57, 7.95, 18.63], [1.89, 6.74, 18.64], [4.9, 9.76, 20.57], [2.48, 4.89, 20.55], [3.67, 7.35, 20.56], [1.23, 8.53, 20.56], [0.05, 6.09, 20.56], [3.05, 9.14, 22.49], [-0.59, 7.92, 22.49], [0.64, 4.27, 22.5], [4.28, 5.5, 22.5], [1.85, 6.71, 22.5], [4.87, 9.74, 24.4], [2.44, 4.88, 24.43], [3.64, 7.3, 24.44], [1.23, 8.51, 24.44], [0.02, 6.09, 24.44], [4.27, -0.5, 14.84]]}, "run_times": ["search for forms and paths on the learned potential PET-MAD, 26 runs (107 to 141 atoms): 2 to 2,163 s each on 8 vCPUs (AMD EPYC, Intel Xeon).", "search for forms and paths on the learned potential PET-MAD, 2 runs (139 to 141 atoms): 5,317 to 5,537 s each on 16 vCPUs (AMD EPYC, Intel Xeon).", "force constants on the learned potential PET-MAD, from which DFT's optimiser starts, 35 runs (139 to 141 atoms): 36 to 299 s each on 8 vCPUs (AMD EPYC, Intel Xeon).", "r²SCAN relaxations of forms, paths and saddles in the DFT code, 42 runs (139 to 141 atoms): 16 to 225 s each on one H100.", "r²SCAN single point, with a search for lower electronic states, in the DFT code, 46 runs (107 to 141 atoms): 41 to 69 s each on one H100.", "PBEsol stresses of the perfect crystal, for its lattice, in the DFT code (1 atoms): 5 s on 16 vCPUs (AMD EPYC).", "PBEsol single point, with a search for lower electronic states, in the DFT code, 13 runs (139 to 141 atoms): 22 to 34 s each on one H100.", "RPBE stresses of the perfect crystal, for its lattice, in the DFT code (1 atoms): 5 s on 16 vCPUs (AMD EPYC).", "RPBE single point, with a search for lower electronic states, in the DFT code, 13 runs (139 to 141 atoms): 23 to 43 s each on one H100.", "r²SCAN single point, with a search for lower electronic states, in the DFT code, 2 runs (108 to 140 atoms): 49 to 59 s each on one H200.", "PBEsol single point, with a search for lower electronic states, in the DFT code (140 atoms): 21 s on one H200.", "RPBE single point, with a search for lower electronic states, in the DFT code (140 atoms): 24 s on one H200.", "r²SCAN relaxations of forms, paths and saddles in the DFT code, 6 runs (107 to 108 atoms): 341 to 806 s each on 8 vCPUs (AMD EPYC, AMD EPYC 9755, Intel Xeon).", "PBEsol single point, with a search for lower electronic states, in the DFT code, 5 runs (107 to 108 atoms): 218 to 272 s each on 8 vCPUs (AMD EPYC, AMD EPYC 9755).", "RPBE single point, with a search for lower electronic states, in the DFT code, 5 runs (107 to 108 atoms): 241 to 415 s each on 8 vCPUs (AMD EPYC, AMD EPYC 9755)."]}